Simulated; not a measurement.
{"formula": "C6H10CuN2O6S", "space_group": "P-1", "property": "relaxed structure and formation energy", "method": {"name": "r²SCAN+rVV10", "program": "dft", "known_error": "On molecular and organic crystals with hydrogen in our tests, none with a Hubbard U, it put 14 formation energies 0.1 eV per atom below their measured enthalpies, and made volumes 5% too small, on average. Its competing phases and elements may have used any of our builds. Put on one zero, their energies agreed within 0.13 meV per atom in nine of ten, but about one magnetic run in fifty ended in another state."}, "notes": ["The hull is built from a list of measured and predicted phases of these elements, in the same method. Most of those were relaxed by a learned potential and then loosely by DFT, which in a few left the potential's cell as it was.", "In our tests the cohesive energies of 22 transition metals missed by 0.4 eV per atom on average, and a compound carries its elements' errors in proportion.", "The formation energy leaves out zero-point energy, which matters with so much hydrogen, and in our tests those of compounds rich in N–H bonds lay 0.06 to 0.19 eV per atom below their measured enthalpies.", "The cohesive energy is relative to free atoms, and not to free molecules.", "An organic compound can lie far above the hull and still keep, since its bonds change only over high barriers.", "The groups are judged by their atoms' distances, and leave out bonds to metals.", "A label such as N1 counts that element's sites, in the structure's order.", "The formation energy is relative to N₂ molecules, H₂ molecules, fcc Cu, graphite, O₂ molecules and orthorhombic S₈.", "Our list of phases has no other structure of this formula, so none was compared.", "r²SCAN binds monovalent Cu in oxides too weakly against divalent Cu and the metal, by about 0.1 eV for each Cu atom in our test against measurement. So it makes Cu₂O unstable against CuO and Cu, though the real one is stable.", "Without a U, the gap in r²SCAN+rVV10 of a compound with moments on an open d shell can be several times too narrow.", "r²SCAN+rVV10 can choose the wrong magnetic order, or give one to a crystal that really has none."], "caution": "Some of these results are doubtful; see the notes after them.", "structure": {"cell": {"a": 6.384, "b": 7.17, "c": 12.41, "alpha": 82.41, "beta": 79.81, "gamma": 66.75}, "sites": [["N", "2i", 0.0509, 0.2713, 0.0431], ["N", "2i", 0.2038, 0.6445, 0.0851], ["H", "2i", 0.0736, 1.0157, 0.7469], ["H", "2i", 0.0842, 0.6179, 0.1458], ["H", "2i", 0.1752, 0.2989, -0.0152], ["H", "2i", 0.1865, 0.2195, 0.1912], ["H", "2i", 0.191, 0.7489, 0.7348], ["H", "2i", 0.2446, -0.0029, 0.1237], ["H", "2i", 0.2615, 0.8739, 0.4583], ["H", "2i", 0.3536, 0.6466, 0.1038], ["H", "2i", 0.4812, 0.3676, 0.7162], ["H", "2i", 0.5308, 0.1171, 0.3819], ["Cu", "2i", 0.0627, 0.4461, 0.5952], ["C", "2i", 0.115, 0.1469, 0.1437], ["C", "2i", 0.1056, 0.8682, 0.7917], ["C", "2i", 0.1383, 0.7235, 0.9892], ["C", "2i", 0.1832, 0.7597, 0.4696], ["C", "2i", 0.3486, 0.3502, 0.783], ["C", "2i", 0.3695, 0.2351, 0.4164], ["O", "2i", 0.0892, 0.7489, 0.391], ["O", "2i", 0.1612, 0.3647, 0.7558], ["O", "2i", 0.1994, 0.6543, 0.5594], ["O", "2i", 0.236, 0.3445, 0.3496], ["O", "2i", 0.3391, 0.2424, 0.519], ["O", "2i", 0.3958, 0.3189, 0.8792], ["S", "2i", 0.2949, 0.8353, 0.893]], "relaxed_in": "r²SCAN+rVV10", "before_relaxation": {"source": "a measured one from the Crystallography Open Database", "space_group": "P-1", "cell": {"a": 6.535, "b": 7.517, "c": 12.443, "alpha": 80.02, "beta": 80.2, "gamma": 67.25}, "sites": [["N", "2i", 0.0506, 0.245, 0.0447], ["N", "2i", 0.2045, 0.6672, 0.0811], ["H", "2i", 0.0757, 0.9974, 0.744], ["H", "2i", 0.114, 0.645, 0.128], ["H", "2i", 0.132, 0.277, 0.005], ["H", "2i", 0.1535, 0.2259, 0.1901], ["H", "2i", 0.1701, 0.7747, 0.7302], ["H", "2i", 0.2175, 0.0224, 0.1491], ["H", "2i", 0.2863, 0.8096, 0.4515], ["H", "2i", 0.325, 0.661, 0.093], ["H", "2i", 0.4464, 0.3566, 0.735], ["H", "2i", 0.4681, 0.1362, 0.3979], ["Cu", "2i", 0.0618, 0.4426, 0.6006], ["C", "2i", 0.1012, 0.15, 0.1536], ["C", "2i", 0.1081, 0.868, 0.7833], ["C", "2i", 0.1401, 0.7381, 0.9837], ["C", "2i", 0.2098, 0.725, 0.4634], ["C", "2i", 0.3371, 0.3431, 0.7908], ["C", "2i", 0.3403, 0.2341, 0.4247], ["O", "2i", 0.1146, 0.7223, 0.3848], ["O", "2i", 0.1565, 0.3597, 0.7623], ["O", "2i", 0.2146, 0.6281, 0.5557], ["O", "2i", 0.2156, 0.3425, 0.3555], ["O", "2i", 0.314, 0.2415, 0.526], ["O", "2i", 0.3859, 0.3106, 0.8855], ["S", "2i", 0.3045, 0.822, 0.8802]]}}, "values": {"formation_energy_eV_per_atom": -0.563, "energy_above_hull_meV_per_atom": 202, "cohesive_energy_eV_per_atom": 4.54, "band_gap_eV": 1.49, "gap_is_direct": false, "least_direct_gap_eV": 1.51, "density_g_per_cm3": 1.96, "volume_Å3_per_atom": 9.86, "magnetic_order": "antiferromagnetic", "kind_of_order_is_decided_in_this_method": true, "net_moment_μB_per_formula_unit": 0.0, "covalent_groups_of_non_metals_per_formula_unit": {"C3H7N2S": 1, "CHO2": 3}, "dimensions_of_bonding": 0, "is_polar": false, "nearest_neighbours_Å": {"N–H": 1.03, "H–C": 1.09, "C–O": 1.25, "N–C": 1.31, "C–S": 1.74, "Cu–O": 1.97}, "neighbours": {"N1": "1 H at 1.04 Å and 2 C at 1.32 and 1.46 Å (C–N–C 116°)", "N2": "2 H at 1.03 Å (121° apart) and 1 C at 1.31 Å", "H1, H4, H5, H6, H7, H9 and H10": "1 C at 1.09 to 1.11 Å", "H2, H3 and H8": "1 N at 1.03 to 1.04 Å, facing 1 O at 1.76 to 1.78 Å (N–H···O 166 to 173°)", "Cu": "5 O (2 at 1.97, 2 at 1.98 and 1 at 2.13 Å) and 1 Cu at 2.55 Å [CuO₅ square pyramid]", "C1": "2 H at 1.09 Å (109° apart), 1 N at 1.46 Å and 1 C at 1.53 Å (N–C–C 107°)", "C2": "2 H at 1.09 Å (109° apart), 1 C at 1.53 Å and 1 S at 1.82 Å (C–C–S 106°)", "C3": "2 N at 1.31 and 1.32 Å (124° apart) and 1 S at 1.74 Å", "C4, C5 and C6": "1 H at 1.10 to 1.11 Å and 2 O at 1.25 to 1.26 Å (O–C–O 125 to 128°)", "O1, O2, O3, O4 and O5": "1 C at 1.26 Å and 1 Cu at 1.97 to 2.13 Å (C–O–Cu 119 to 126°)", "O6": "1 C at 1.25 Å", "S": "2 C at 1.74 and 1.82 Å (91° apart)"}, "lowest_mixture_of_other_formulas": [{"formula": "NH4HCO3", "space_group": "Pccn", "share_of_atoms": 0.769, "formation_energy_eV_per_atom": -0.965, "structure_is_from": "the Materials Project"}, {"formula": "C", "share_of_atoms": 0.154}, {"formula": "CuS", "space_group": "R-3m", "share_of_atoms": 0.077, "formation_energy_eV_per_atom": -0.291, "structure_is_from": "our own calculations"}], "energy_above_that_mixture_meV_per_atom": 202}, "measured": ["The calculation began from the structure of COD 2015952 (Acta Crystallographica C, 2007, doi:10.1107/S0108270107013303)."], "notes_on_the_results": {"notes": ["DFT reaches this structure both by itself and after a learned potential has taken the relaxation's first steps. No distortion of lower symmetry was looked for, except any that an order of spins or orbitals brings, so the crystal may be unstable against one.", "Some of its opposed spins lie within one molecule or ion, so they may only be paired there, with no long-range order.", "Its volume ends 7% smaller than in the measured structure from which it began. The calculation leaves out thermal and zero-point expansion.", "The strongest bonds, judged by their lengths, form separate Cu₂H₆C₆O₁₂ and C₃H₇N₂S groups, and the shortest contact between those is H–O at 1.76 Å. Between atoms other than H it is N–O at 2.79 Å.", "The CuS in the mixture lies 8 meV per atom below a measured form, which is in space group P6_3/mmc (COD 9009723).", "The band gap is indirect, from the zone-boundary point k = (0.5, 0.5, 0.5) to the zone-boundary point k = (0, 0.5, 0.5). The least direct gap lies at the zone-boundary point k = (0, 0.5, 0.5). Here k is in the reciprocal axes of the conventional cell."]}, "run_times": {"relaxation_and_ground_state": ["The learned potential PET-MAD, first guess at the structure, which DFT may not use (52 atoms): 47 s on 4 vCPUs (AMD EPYC).", "r²SCAN+rVV10 single point, 27 runs: from 9 s (52 atoms, 32 k-points, spin-polarised, light settings) to 1.8 min (52 atoms, 96 k-points, spin-polarised) on 16 vCPUs, summing to 12 min.", "r²SCAN+rVV10 relaxation, 6 runs (52 atoms, spin-polarised): from 20 s (40 k-points, 2 steps) to 2.6 min (90 k-points, 2 steps) on 16 vCPUs, summing to 8.1 min.", "r²SCAN+rVV10 single point with band energies, 2 runs (52 atoms, 90 k-points, spin-polarised): 94 s (bands at 88 k-points) and 95 s (bands at 67 k-points) on 16 vCPUs (AMD EPYC).", "Together these used 6.1 vCPU-hours."]}}